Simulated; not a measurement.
{"material": "amorphous SiO₂/largely crystalline HfO₂ with an oxide layer of 75% Ge and 25% Pr", "family": "dipole layers between amorphous silica and largely crystalline hafnia", "design": {"dopant": "Ge", "codopant": "Pr", "share": 25}, "added_cations_1e14_per_cm2": {"Ge": 5.44, "Pr": 1.81}, "method": "Learned potentials made this structure. NEP89 quenched the two films, and PET-MAD relaxed them, and then, with every mass set to 25 u, melted the middle of the stack at 5000 K, held it at 3200 K for 4.5 ps, cooled it to 1400 K in 9 ps and then to 100 K, and relaxed it. r²SCAN in our DFT code at 500 eV (PAW, Γ point, dipole correction) then relaxed it for up to 12 steps, towards 0.12 eV/Å. Atoms tagged 0 stayed where the potentials put them, and those tagged 2 moved as one body. The undoped stacks' and crystalline oxides' values were calculated beforehand in our DFT code, with the same PAW files. A threshold shift is the vacuum step of a blank, which is the same stack with a layer of HfO₂, less this stack's. The learned potential is poor for open 4f shells, so it melted La in place of Pr, and only the DFT relaxation tells the two apart. There Pr is trivalent, with its 4f electrons held in the core, so their levels are left out of the gap.", "check_against_measurements": "This method missed its check: for six elements, differences between mean shifts were 0.32 V off, where 0.25 was allowed and predicting no change gives 0.44. That supports a large change's direction, and not its size. The other quantities are unchecked. No measured shift was compared for Ge. No measured shift was compared for Pr.", "limits": "There is no silicon channel, gate metal or fixed charge, and the layer was put at the interface by hand. The potentials have no explicit long-range electrostatics. PET-MAD's energies favour large dipoles more than r²SCAN's do, so it probably exaggerates differences between layers. The slab's free faces can set its gap. The melt's height is fixed by an assumed volume for each oxide, which the added thickness mostly repeats.", "note": "This is one small glass. Its step scatters from glass to glass by 0.6 to 1.2 V, depending on the layer, so only the mean of many is a prediction. A state's shares are as our DFT code divides it among the atoms, and another division would give other shares.", "caution": "Some of these results are doubtful; see the notes after them.", "zero_of_the_shifts": "The blank only adds HfO₂ to HfO₂, which should shift nothing, yet its vacuum step lies 0.26 ± 0.05 V from that of the stack with no layer, for an unknown cause. So the zero of these shifts is unsure by about that much, and those from the blank were mostly more negative than the measured ones. This layer's mean shift is negative from the blank and positive from the stack with no layer, so the calculation doesn't show which way it moves a threshold.", "threshold_shift_of_all_cells_V": {"mean": -0.194, "standard_error": 0.071, "cells": 126, "mean_from_the_stack_with_no_layer": 0.079}, "r2SCAN": {"vacuum_step_hafnia_less_silica_eV": -1.705, "slab_gap_eV": 3.837, "highest_filled_state_shares": {"O": 0.94, "Si": 0.0, "Hf": 0.04, "Ge": 0.01, "Pr": 0.0}, "lowest_empty_state_shares": {"O": 0.56, "Si": 0.01, "Hf": 0.12, "Ge": 0.28, "Pr": 0.02}, "threshold_shift_V": 0.737, "largest_force_left_eV_per_angstrom": 0.116, "dopants": {"Ge": {"effective_coordination_number": 4.04, "oxygen_bond_angstrom": 1.762, "share_of_its_oxygens_on_Si": 0.3, "share_of_its_oxygens_on_Hf": 0.5}, "Pr": {"effective_coordination_number": 5.34, "oxygen_bond_angstrom": 2.44, "share_of_its_oxygens_on_Si": 0.25, "share_of_its_oxygens_on_Hf": 0.67}}, "Si_O_Si_bridges": 44, "oxygens_on_one_Si": 8, "O_O_bonds": 0}, "structure_from_the_learned_potentials": {"cell_angstrom": [10.5, 10.5, 29.0], "elements": "O O O Si O O Si O O Si Si Si O O Si Si O Si O Si O Si Si Si O O Si O Si O O O Si Si O O Si O O Si O O Si O O O O O O O O O O Si O Si Si O O Si O O O O O O O O Si O O O O Hf Hf O O O O O O O O Hf Hf O O Hf O O O Hf O O O O Hf Hf O O O O Hf O Hf O O O Hf O Hf Hf O O O O O Hf Hf Hf O O O Hf Hf O O Hf O Hf O O O Hf O Hf O O O O Hf O Hf O O O Ge O O O Ge O Pr O O O O Ge O O O Ge O Ge Ge O Pr", "tags": "01101111001111000100001000001101110101111011110100001100111001111000101021211221222121121211111111222211122221221211122112212211122222112112221111111111111111111111111", "positions_angstrom": [[9.99, 1.163, 5.233], [6.816, 1.331, 10.57], [5.286, 1.066, 12.628], [6.334, 0.602, 7.023], [10.172, 8.354, 9.235], [8.154, 4.861, 14.498], [7.72, 5.943, 11.075], [10.235, 9.313, 11.764], [8.33, 4.993, 7.726], [7.31, 4.896, 8.99], [0.043, 1.846, 9.161], [4.422, 8.694, 9.744], [8.048, 9.408, 10.449], [10.443, 3.02, 10.254], [10.016, 8.405, 7.614], [2.273, 7.023, 6.843], [2.165, 5.665, 5.945], [6.669, 4.956, 13.836], [5.89, 4.426, 8.309], [10.462, 2.546, 6.022], [2.137, 4.033, 8.015], [7.879, 7.685, 5.8], [3.124, 4.443, 11.866], [8.198, 4.75, 6.109], [9.816, 9.944, 7.113], [5.176, 10.099, 6.471], [4.969, 8.501, 6.693], [7.59, 0.715, 6.005], [4.954, 2.427, 13.447], [6.895, 6.344, 9.709], [8.616, 7.689, 7.238], [3.984, 3.256, 12.463], [0.328, 4.31, 11.118], [9.368, 8.506, 10.654], [2.608, 6.528, 8.368], [8.032, 4.417, 10.37], [9.007, 10.452, 5.788], [1.592, 3.983, 12.073], [3.349, 4.715, 10.275], [7.799, 0.332, 9.743], [2.244, 0.206, 11.665], [3.49, 7.952, 6.249], [3.535, 7.412, 12.384], [8.878, 7.071, 11.235], [9.246, 0.962, 9.484], [4.048, 1.368, 10.241], [8.546, 9.016, 5.036], [9.704, 4.818, 12.187], [6.987, 0.029, 8.388], [0.841, 7.789, 6.892], [8.214, 6.169, 5.266], [1.482, 3.083, 5.662], [4.1, 7.544, 10.856], [5.36, 0.77, 11.036], [6.249, 7.796, 5.955], [5.566, 3.624, 6.91], [2.247, 5.177, 9.176], [6.841, 5.767, 12.425], [1.474, 1.116, 9.327], [2.477, 4.132, 6.43], [10.492, 2.224, 7.605], [10.046, 1.092, 15.89], [5.361, 9.696, 10.629], [3.063, 9.55, 9.408], [3.438, 5.8, 12.698], [5.664, 2.043, 7.223], [4.088, 3.887, 6.282], [4.992, 8.235, 8.282], [2.687, 0.458, 10.13], [6.736, 4.058, 5.862], [0.847, 5.396, 10.002], [9.41, 3.754, 5.679], [3.635, 0.361, 21.95], [9.252, 0.439, 19.889], [2.223, 5.618, 22.435], [3.152, 3.268, 18.08], [10.173, 6.917, 14.198], [8.844, 2.119, 23.914], [8.846, 9.115, 23.916], [2.456, 5.545, 20.177], [1.108, 0.368, 22.15], [6.359, 3.869, 22.15], [0.786, 9.119, 23.962], [10.112, 7.602, 16.084], [10.14, 0.367, 23.542], [7.842, 3.658, 18.187], [2.071, 1.739, 16.354], [2.224, 9.118, 22.435], [2.579, 9.091, 20.356], [8.845, 5.619, 23.917], [8.722, 9.09, 15.972], [8.868, 3.913, 19.875], [7.791, 2.014, 20.233], [9.184, 6.038, 16.63], [7.788, 5.638, 20.367], [5.482, 0.264, 18.256], [3.958, 7.237, 19.835], [6.634, 1.983, 18.086], [8.887, 7.362, 21.957], [3.594, 9.116, 23.908], [8.888, 0.363, 21.959], [0.785, 2.119, 23.963], [1.344, 9.23, 18.742], [5.085, 8.926, 19.957], [1.221, 5.897, 18.529], [6.36, 0.37, 22.149], [3.634, 3.865, 21.952], [1.106, 3.868, 22.147], [4.887, 7.368, 23.536], [10.308, 2.432, 19.761], [7.475, 9.119, 22.442], [2.222, 2.119, 22.434], [7.744, 9.168, 20.309], [6.033, 2.118, 23.963], [5.396, 7.722, 17.388], [6.221, 3.418, 13.634], [0.088, 7.586, 18.267], [4.887, 0.367, 23.535], [10.14, 3.867, 23.541], [1.442, 2.085, 18.556], [2.521, 2.192, 20.309], [1.109, 7.367, 22.149], [6.36, 7.369, 22.152], [4.006, 3.821, 19.848], [4.887, 3.868, 23.536], [6.034, 5.617, 23.964], [7.844, 7.506, 18.35], [6.516, 9.013, 18.532], [0.322, 4.096, 14.64], [7.474, 2.119, 22.442], [3.592, 2.116, 23.905], [3.594, 5.619, 23.906], [0.787, 5.617, 23.961], [10.139, 7.367, 23.541], [2.666, 7.442, 18.341], [9.076, 7.392, 19.869], [3.636, 7.364, 21.95], [5.156, 2.219, 19.785], [10.204, 5.541, 19.748], [8.884, 3.866, 21.959], [7.474, 5.619, 22.443], [6.034, 9.12, 23.963], [4.115, 0.352, 19.842], [2.714, 0.349, 18.486], [5.405, 3.193, 17.035], [0.809, 4.033, 17.596], [1.322, 4.533, 15.954], [1.987, 7.949, 12.419], [8.11, 0.127, 18.195], [1.248, 9.256, 16.532], [3.793, 2.847, 16.334], [0.236, 0.422, 18.431], [7.032, 5.63, 17.14], [4.256, 8.018, 13.687], [3.056, 4.343, 15.649], [10.302, 9.145, 20.152], [1.21, 10.28, 14.061], [8.581, 0.272, 16.39], [4.959, 5.54, 19.422], [5.786, 5.712, 14.977], [1.445, 6.271, 16.344], [1.127, 0.328, 15.701], [7.27, 1.368, 16.207], [9.737, 5.271, 13.888], [1.284, 9.53, 12.5], [4.276, 1.999, 14.853], [3.941, 7.025, 15.647]]}, "structure_after_r2SCAN": {"cell_angstrom": [10.5, 10.5, 29.0], "elements": "O O O Si O O Si O O Si Si Si O O Si Si O Si O Si O Si Si Si O O Si O Si O O O Si Si O O Si O O Si O O Si O O O O O O O O O O Si O Si Si O O Si O O O O O O O O Si O O O O Hf Hf O O O O O O O O Hf Hf O O Hf O O O Hf O O O O Hf Hf O O O O Hf O Hf O O O Hf O Hf Hf O O O O O Hf Hf Hf O O O Hf Hf O O Hf O Hf O O O Hf O Hf O O O O Hf O Hf O O O Ge O O O Ge O Pr O O O O Ge O O O Ge O Ge Ge O Pr", "tags": "01101111001111000100001000001101110101111011110100001100111001111000101021211221222121121211111111222211122221221211122112212211122222112112221111111111111111111111111", "positions_angstrom": [[9.99, 1.163, 5.233], [6.894, 1.296, 10.52], [5.363, 0.961, 12.5], [6.334, 0.602, 7.023], [10.201, 8.311, 9.224], [8.34, 4.634, 14.493], [7.803, 5.87, 11.083], [10.311, 9.221, 11.758], [8.33, 4.993, 7.726], [7.31, 4.896, 8.99], [0.116, 1.748, 9.12], [4.479, 8.603, 9.768], [8.1, 9.349, 10.446], [10.575, 2.886, 10.248], [10.016, 8.405, 7.614], [2.273, 7.023, 6.843], [2.165, 5.665, 5.945], [6.86, 4.793, 13.832], [5.89, 4.426, 8.309], [10.462, 2.546, 6.022], [2.137, 4.033, 8.015], [7.879, 7.685, 5.8], [3.227, 4.371, 11.831], [8.198, 4.75, 6.109], [9.816, 9.944, 7.113], [5.176, 10.099, 6.471], [4.969, 8.501, 6.693], [7.59, 0.715, 6.005], [5.1, 2.308, 13.33], [6.932, 6.323, 9.756], [8.616, 7.689, 7.238], [4.119, 3.189, 12.401], [0.425, 4.185, 11.102], [9.419, 8.439, 10.652], [2.608, 6.528, 8.368], [8.064, 4.363, 10.336], [9.007, 10.452, 5.788], [1.705, 3.894, 12.046], [3.407, 4.703, 10.245], [7.864, 0.268, 9.717], [2.232, 0.251, 11.586], [3.49, 7.952, 6.249], [3.655, 7.314, 12.373], [8.964, 6.991, 11.237], [9.324, 0.861, 9.462], [4.111, 1.284, 10.114], [8.546, 9.016, 5.036], [9.776, 4.619, 12.165], [6.987, 0.029, 8.388], [0.841, 7.789, 6.892], [8.214, 6.169, 5.266], [1.482, 3.083, 5.662], [4.3, 7.428, 10.875], [5.429, 0.711, 10.915], [6.249, 7.796, 5.955], [5.566, 3.624, 6.91], [2.274, 5.166, 9.172], [6.98, 5.675, 12.468], [1.546, 0.998, 9.175], [2.477, 4.132, 6.43], [10.492, 2.224, 7.605], [10.443, 0.825, 15.846], [5.436, 9.635, 10.576], [3.078, 9.409, 9.494], [3.529, 5.707, 12.704], [5.664, 2.043, 7.223], [4.088, 3.887, 6.282], [4.992, 8.235, 8.282], [2.734, 0.39, 10.058], [6.736, 4.058, 5.862], [0.88, 5.322, 10.015], [9.41, 3.754, 5.679], [4.257, 0.002, 21.76], [9.79, 0.099, 19.696], [2.845, 5.258, 22.245], [3.579, 3.032, 17.942], [10.508, 6.606, 14.097], [9.465, 1.76, 23.725], [9.467, 8.756, 23.726], [3.066, 5.203, 19.978], [1.73, 0.009, 21.96], [6.981, 3.51, 21.96], [1.408, 8.759, 23.772], [10.505, 7.26, 15.988], [10.761, 0.008, 23.352], [8.287, 3.309, 18.023], [2.455, 1.441, 16.265], [2.846, 8.758, 22.245], [3.166, 8.716, 20.133], [9.466, 5.26, 23.727], [9.151, 8.776, 15.828], [9.397, 3.545, 19.677], [8.358, 1.678, 20.09], [9.589, 5.686, 16.497], [8.354, 5.289, 20.152], [5.977, -0.106, 18.07], [4.589, 6.924, 19.513], [7.071, 1.662, 17.854], [9.509, 7.003, 21.768], [4.216, 8.756, 23.718], [9.509, 0.004, 21.769], [1.407, 1.759, 23.773], [1.87, 8.863, 18.567], [5.67, 8.63, 19.904], [1.761, 5.498, 18.386], [6.982, 0.011, 21.96], [4.256, 3.506, 21.762], [1.728, 3.508, 21.957], [5.509, 7.008, 23.347], [10.842, 2.077, 19.596], [8.097, 8.76, 22.253], [2.844, 1.76, 22.245], [8.33, 8.841, 20.129], [6.655, 1.759, 23.773], [5.757, 7.334, 17.586], [6.366, 3.287, 13.56], [0.616, 7.193, 18.126], [5.508, 0.008, 23.345], [10.761, 3.508, 23.351], [1.953, 1.73, 18.408], [3.099, 1.797, 20.13], [1.73, 7.008, 21.959], [6.982, 7.01, 21.962], [4.561, 3.492, 19.677], [5.509, 3.508, 23.346], [6.656, 5.258, 23.774], [8.36, 7.205, 18.17], [7.061, 8.715, 18.461], [0.522, 3.763, 14.563], [8.096, 1.76, 22.252], [4.214, 1.757, 23.716], [4.216, 5.26, 23.717], [1.409, 5.257, 23.772], [10.761, 7.008, 23.351], [3.168, 7.065, 18.096], [9.631, 7.024, 19.67], [4.258, 7.004, 21.76], [5.691, 1.874, 19.558], [10.77, 5.17, 19.615], [9.506, 3.507, 21.769], [8.096, 5.259, 22.254], [6.655, 8.761, 23.773], [4.628, 0.004, 19.654], [3.237, -0.011, 18.285], [5.812, 2.882, 16.858], [1.208, 3.688, 17.448], [1.63, 4.2, 15.787], [2.14, 7.894, 12.226], [8.595, -0.138, 18.022], [1.707, 8.922, 16.37], [4.16, 2.596, 16.209], [0.765, 0.062, 18.266], [7.405, 5.298, 17.099], [4.328, 7.905, 13.703], [3.378, 4.057, 15.502], [10.855, 8.79, 19.969], [1.463, 10.08, 13.976], [8.98, -0.042, 16.194], [5.571, 5.143, 19.225], [6.035, 5.525, 15.033], [1.822, 5.94, 16.167], [1.505, 0.036, 15.626], [7.63, 0.995, 15.982], [9.94, 4.988, 13.876], [1.409, 9.448, 12.377], [4.535, 1.742, 14.73], [4.182, 6.801, 15.635]]}, "notes_on_the_results": {"known_limit": "Where our DFT code holds a lanthanide's 4f shell in the core, it uses pslibrary's PAW files with an added f projector. That projector was set by agreement with VASP, so a repeat in VASP isn't wholly independent. "}, "run_times": ["melt and quench of 2 cells with the learned potential PET-MAD, 64 runs (167 atoms): 2,354 to 7,652 s each on 4 vCPUs (AMD EPYC, Intel Xeon).", "r²SCAN relaxation in our DFT code, 128 runs (167 atoms): 115 to 1,089 s each on 16 vCPUs (AMD EPYC, Intel Xeon).", "HSE06 single point in our DFT code, 4 runs (167 atoms): 449 to 905 s each on 16 vCPUs (AMD EPYC, Intel Xeon)."]}